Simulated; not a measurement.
{"formula": "LiAgZnF4", "space_group": "Imma", "property": "effective masses", "method": {"name": "r²SCAN without spin–orbit coupling or phonons, as the bare bands' conductivity masses, averaged over each edge's carriers at 300 K", "program": "The DFT code and BoltzTraP2 26.3.1", "known_error": "We have no test on bands as narrow as its holes', whose masses depend strongly on the functional, and whose real carriers often hop as small polarons, while in our tests the electrons' masses of 12 semiconductors were 8% off HSE06's."}, "notes": ["A carrier's mass is the harmonic mean over directions.", "The distance to the next band is the least at one k-point, among the states within 0.1 eV of the edge.", "Coordinates of k are in the reciprocal axes of the conventional cell.", "The remaining notes are on the crystal's structure and ground state.", "r²SCAN puts Cu's and Ag's filled d levels too high, so such a compound's gap is typically 1 to 2 eV too narrow, and can close."], "structure": {"cell": {"a": 5.768, "b": 6.457, "c": 9.506}, "sites": [["Li", "4c", 0.25, 0.25, 0.25], ["Ag", "4e", 0, 0.25, 0.674], ["Zn", "4a", 0, 0, 0], ["F", "8h", 0, 0.0499, 0.2087], ["F", "8i", 0.2246, 0.25, 0.0045]], "relaxed_in": "r²SCAN", "starting_structure": "a calculated one from the Alexandria database"}, "values": {"electron_mass_mₑ": 0.59, "electron_masses_by_direction_mₑ": {"along b": 0.55, "along c": 0.56, "along a": 0.67}, "electron_density_of_states_mass_mₑ": 0.58, "effective_density_of_conduction_states_at_300_K_per_cm3": 1.1e+19, "conduction_bottom_at": "Γ", "distance_to_the_next_conduction_band_eV": 4.44, "hole_mass_mₑ": 12, "hole_masses_by_direction_mₑ": {"along a": 8.7, "along b": 12, "along c": 17}, "hole_density_of_states_mass_mₑ": 14, "effective_density_of_valence_states_at_300_K_per_cm3": 1.4e+21, "valence_top_at": "zone-boundary point k = (0.5, 0, 0.5)", "distance_to_the_next_valence_band_eV": 0.0}, "ground_state": {"method": "r²SCAN", "program": "dft", "energy_above_hull_meV_per_atom": 63, "magnetic_order": "none"}, "run_times": {"this_property": ["r²SCAN single point with band energies (14 atoms, 48 k-points, bands at 58 k-points): 17 s on 4 vCPUs (Intel Xeon).", "r²SCAN single point with band energies, 4 runs (14 atoms, 48 k-points): from 11 s (bands at 146 k-points) to 21 s (bands at 320 k-points) on 16 vCPUs (Intel Xeon), summing to 67 s.", "BoltzTraP2, band interpolation and Boltzmann transport (14 atoms, 6 bands, 424 irreducible k-points): 5 s on 4 vCPUs (AMD EPYC).", "Together these used 19 vCPU-minutes."]}}